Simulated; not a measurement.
{"formula": "MnInBr2Cl", "space_group": "P2_1/m", "property": "magnetic ground state among collinear orders", "method": {"name": "r²SCAN+U+rVV10 (U = 1.7 eV on Mn)", "program": "dft", "known_error": "On oxides and halides with a U in our tests, it told rightly whether a magnet has a net moment or is an antiferromagnet in 158 of 184, missed measured ordered moments by 0.3 μB on average, and gave an order to 10 of 11 that really have none. Its competing phases and elements may have used any of our builds. Put on one zero, their energies agreed within 0.13 meV per atom in nine of ten, but about one magnetic run in fifty ended in another state."}, "notes": ["The moments are spins alone, and a site's is that within a sphere whose radius is about 0.4 of its atom's shortest bond.", "A label such as Br1 counts that element's sites, in the structure's order.", "In our tests on five chlorides and bromides, the gap in r²SCAN with a U was up to 1.5 eV too narrow."], "caution": "Some of these results are doubtful; see the notes after them.", "values": {"magnetic_order": "antiferromagnetic", "kind_of_order_is_decided_in_this_method": true, "net_moment_μB_per_formula_unit": 0.0, "site_moments_μB": {"Mn": [4.45, -4.45], "Br1": [0.06, -0.06], "Br2": [0.04, -0.04]}, "list_of_orders": [{"order": "the ground state's order (spins opposed in none of the Mn–Mn pairs at 3.94 Å, all at 6.94 Å and all at 7.65 Å)", "energy_meV_per_magnetic_atom": -1.0}, {"order": "spins opposed in none of the Mn–Mn pairs at 3.94 Å, all at 6.94 Å and none at 7.65 Å", "energy_meV_per_magnetic_atom": -1.0}, {"order": "spins opposed in none of the Mn–Mn pairs at 3.94 Å, none at 6.94 Å and all at 7.65 Å", "energy_meV_per_magnetic_atom": -0.7}, {"order": "parallel spins", "energy_meV_per_magnetic_atom": 0}]}, "structure": {"cell": {"a": 8.622, "b": 3.933, "c": 8.91, "beta": 104.28}, "sites": [["Mn", "2e", 0.1761, 0.25, 0.1399], ["In", "2e", 0.6434, 0.25, 0.3251], ["Br", "2e", 0.0322, 0.25, 0.8266], ["Br", "2e", 0.6328, 0.25, 0.9106], ["Cl", "2e", 0.3207, 0.25, 0.4166]], "relaxed_in": "r²SCAN+U+rVV10 (U = 1.7 eV on Mn)", "starting_structure": "a calculated one from the Alexandria database"}, "ground_state": {"method": "r²SCAN+U+rVV10", "program": "dft", "energy_above_hull_meV_per_atom": 45}, "notes_on_the_results": {"notes": ["By their coarse meshes of k-points, the list's energies can be several meV off.", "Spins are parallel out to 6.82 Å, and opposed in all of the Mn–Mn pairs at 6.94 Å and in all at 7.65 Å. The spins form (100) layers 2.9 to 5.4 Å apart, two up and two down.", "This is the lowest state found from nine collinear starts. The list's distances and energies, per Mn, are from rougher runs with fewer k-points, on the structure relaxed from parallel spins. With the full k-points, and relaxed only where that promised a gain, this state lies 1.0 meV per Mn below parallel spins. Relaxing this order promised next to no gain, so its structure is the one to which the parallel start relaxed. The list leaves out further states, from +0.9 up."]}}